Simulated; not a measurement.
{"material": "amorphous SiO₂/largely crystalline HfO₂ with an oxide layer of 75% Gd and 25% Ra", "family": "dipole layers between amorphous silica and largely crystalline hafnia", "design": {"dopant": "Gd", "codopant": "Ra", "share": 25}, "added_cations_1e14_per_cm2": {"Gd": 5.44, "Ra": 1.81}, "method": "Learned potentials made this structure. NEP89 quenched the two films, and PET-MAD relaxed them, and then, with every mass set to 25 u, melted the middle of the stack at 5000 K, held it at 3200 K for 4.5 ps, cooled it to 1400 K in 9 ps and then to 100 K, and relaxed it. r²SCAN in VASP at 420 eV (PAW, Γ point, dipole correction) then relaxed it for up to 12 steps, towards 0.12 eV/Å. Atoms tagged 0 stayed where the potentials put them, and those tagged 2 moved as one body. A threshold shift is the vacuum step of a blank, which is the same stack with a layer of HfO₂, less this stack's. The learned potential is poor for open 4f shells, so it melted Y in place of Gd, and only the DFT relaxation tells the two apart. There Gd is trivalent, with its 4f electrons held in the core, so their levels are left out of the gap. Our DFT code has no PAW file of Eu, Gd or Yb with 4f in the core, so VASP calculated these cells. The undoped ones are our DFT code's.", "check_against_measurements": "This method missed its check: for six elements, differences between mean shifts were 0.32 V off, where 0.25 was allowed and predicting no change gives 0.44. That supports a large change's direction, and not its size. The other quantities are unchecked. Measured with Gd alone, in other stacks: about −0.35 V from a cap of unknown dose, though +0.11 V without the gate's silicon overlayer (Caraveo-Frescas et al., Applied Physics Letters, 2012). No measured shift was compared for Ra.", "limits": "There is no silicon channel, gate metal or fixed charge, and the layer was put at the interface by hand. The potentials have no explicit long-range electrostatics. PET-MAD's energies favour large dipoles more than r²SCAN's do, so it probably exaggerates differences between layers. The slab's free faces can set its gap. The melt's height is fixed by an assumed volume for each oxide, which the added thickness mostly repeats.", "note": "This is one small glass. Its step scatters from glass to glass by 0.6 to 1.2 V, depending on the layer, so only the mean of many is a prediction. A state's shares are of its weight inside VASP's PAW spheres, and another division would give other shares.", "zero_of_the_shifts": "The blank only adds HfO₂ to HfO₂, which should shift nothing, yet its vacuum step lies 0.26 ± 0.05 V from that of the stack with no layer, for an unknown cause. So the zero of these shifts is unsure by about that much, and those from the blank were mostly more negative than the measured ones.", "threshold_shift_of_all_cells_V": {"mean": -0.665, "standard_error": 0.073, "cells": 128, "mean_from_the_stack_with_no_layer": -0.4}, "r2SCAN": {"vacuum_step_hafnia_less_silica_eV": -1.01, "slab_gap_eV": 3.934, "highest_filled_state_shares": {"O": 0.9, "Si": 0.0, "Hf": 0.02, "Ra": 0.02, "Gd": 0.06}, "lowest_empty_state_shares": {"O": 0.18, "Si": 0.0, "Hf": 0.8, "Ra": 0.0, "Gd": 0.02}, "threshold_shift_V": -0.256, "largest_force_left_eV_per_angstrom": 0.229, "dopants": {"Gd": {"effective_coordination_number": 5.17, "oxygen_bond_angstrom": 2.269, "share_of_its_oxygens_on_Si": 0.39, "share_of_its_oxygens_on_Hf": 0.61}, "Ra": {"effective_coordination_number": 7.61, "oxygen_bond_angstrom": 2.83, "share_of_its_oxygens_on_Si": 0.06, "share_of_its_oxygens_on_Hf": 0.88}}, "Si_O_Si_bridges": 42, "oxygens_on_one_Si": 12, "O_O_bonds": 0}, "structure_from_the_learned_potentials": {"cell_angstrom": [10.5, 10.5, 29.0], "elements": "O O Si O O O O O O Si Si O Si Si Si O O O Si O O O Si O O O Si Si O O Si O O O Si O Si O O Si O O O O O Si O Si O Si Si O O Si Si Si O O O O O Si O O O O Si Si O O O O Hf O O Hf Hf O O Hf O O O Hf O O O O O O O O O Hf O O O Hf Hf O O Hf O Hf O O Hf O Hf O Hf O O O Hf O Hf Hf O O O O O Hf Hf O Hf Hf Hf Hf O O O O O O Hf O O O O Hf O O O O Ra O O O O O Gd Ra O O Gd Gd Gd O Gd O Gd", "tags": "0111101110000010111110111110000101101110001000100110001101101110110101012112212111112221121122221122211112222121211112222211211211111122112222221111111111111111111", "positions_angstrom": [[4.499, 5.243, 7.865], [1.788, 2.726, 9.775], [5.156, 3.779, 11.762], [5.36, 2.106, 11.802], [3.67, 8.587, 11.654], [5.368, 9.921, 7.695], [0.044, 3.898, 14.127], [9.851, 0.162, 9.965], [1.262, 8.823, 10.145], [0.792, 3.009, 8.516], [7.914, 2.068, 6.241], [8.447, 5.785, 8.375], [2.76, 0.124, 5.501], [0.438, 2.083, 5.731], [9.082, 6.504, 9.691], [2.792, 8.955, 5.088], [0.125, 5.949, 9.874], [9.303, 8.13, 9.452], [2.605, 9.469, 10.79], [8.238, 6.264, 10.997], [9.908, 8.895, 11.975], [0.823, 3.657, 5.346], [5.246, 8.346, 11.264], [6.076, 1.365, 9.579], [7.855, 9.351, 18.116], [7.978, 1.463, 11.237], [1.367, 2.973, 11.333], [3.788, 9.513, 7.889], [1.086, 4.467, 7.797], [6.609, 2.054, 5.236], [2.963, 7.455, 5.918], [5.177, 7.193, 10.008], [4.731, 3.863, 5.611], [7.334, 9.471, 15.465], [4.318, 5.821, 9.472], [4.02, 1.155, 5.083], [1.411, 6.007, 10.824], [2.084, 0.054, 11.88], [5.967, 9.912, 11.21], [8.201, 5.135, 6.918], [9.337, 1.757, 5.488], [6.716, 5.608, 6.349], [10.374, 2.281, 11.579], [8.079, 3.522, 6.946], [2.84, 0.066, 7.12], [6.01, 0.874, 8.111], [4.687, 4.502, 10.395], [5.057, 2.26, 5.769], [9.622, 5.495, 6.148], [9.396, 1.644, 10.381], [6.35, 1.009, 11.093], [3.342, 8.028, 7.396], [1.396, 0.926, 5.041], [5.08, 5.308, 6.336], [2.084, 0.919, 13.28], [0.115, 7.847, 13.056], [7.493, 1.018, 7.432], [2.249, 2.425, 12.558], [4.298, 4.052, 13.16], [1.676, 6.366, 5.935], [2.763, 6.161, 9.916], [8.198, 8.713, 16.594], [9.765, 2.734, 9.221], [4.261, 6.503, 5.538], [3.498, 9.828, 9.473], [9.46, 6.975, 13.751], [0.707, 5.04, 6.285], [10.169, 9.12, 10.388], [0.707, 1.94, 7.313], [1.515, 4.554, 11.619], [5.08, 1.998, 7.382], [7.822, 7.156, 16.716], [9.262, 4.532, 22.42], [9.576, 7.383, 19.538], [6.249, 9.905, 20.199], [4.01, 1.945, 23.526], [7.51, 1.946, 23.528], [3.488, 8.346, 16.031], [5.759, 5.894, 23.901], [5.637, 3.489, 18.42], [0.908, 5.303, 18.136], [6.93, 4.657, 17.484], [4.271, 5.2, 17.926], [7.833, 0.812, 19.779], [0.506, 8.668, 22.144], [9.263, 3.09, 23.95], [4.01, 8.668, 22.141], [5.386, 2.86, 16.024], [6.6, 4.297, 12.263], [4.014, 5.946, 21.942], [5.717, 7.458, 18.476], [2.257, 3.201, 16.088], [7.504, 8.667, 22.143], [9.255, 9.78, 22.427], [7.508, 5.948, 21.942], [9.256, 0.646, 23.9], [2.809, 7.413, 19.893], [1.041, 6.528, 19.644], [5.758, 9.784, 22.43], [7.514, 3.418, 22.134], [2.259, 3.087, 23.944], [0.342, 1.471, 19.951], [5.081, 0.119, 16.33], [3.688, 1.513, 16.128], [1.126, 2.587, 18.557], [0.51, 5.948, 21.941], [5.763, 4.534, 22.419], [5.759, 0.649, 23.906], [0.507, 7.191, 23.53], [9.011, 9.726, 20.371], [4.008, 7.192, 23.53], [1.593, 6.148, 15.426], [9.254, 8.336, 23.955], [5.568, 4.445, 20.186], [1.603, 8.016, 15.942], [5.751, 7.36, 20.861], [6.12, 3.516, 14.25], [0.508, 1.945, 23.524], [2.258, 5.892, 23.897], [4.012, 3.416, 22.132], [2.258, 0.645, 23.897], [0.506, 0.697, 21.941], [9.708, 0.73, 18.391], [7.24, 8.158, 19.909], [7.505, 7.192, 23.531], [1.221, 10.151, 19.698], [2.459, 4.02, 18.136], [2.258, 9.779, 22.425], [5.962, 6.274, 16.89], [4.425, 6.231, 19.912], [1.028, 8.641, 14.12], [9.057, 2.048, 15.877], [2.434, 4.807, 20.135], [6.739, 1.792, 18.419], [4.016, 0.697, 21.943], [2.258, 8.335, 23.953], [10.196, 9.168, 18.666], [5.596, 6.811, 15.074], [7.506, 0.698, 21.944], [0.51, 3.417, 22.13], [5.755, 8.339, 23.959], [2.262, 4.531, 22.419], [9.259, 5.894, 23.899], [5.761, 3.092, 23.945], [2.24, 0.332, 16.819], [1.199, 6.936, 12.144], [3.791, 9.719, 18.711], [5.927, 7.81, 12.607], [3.88, 2.457, 18.181], [7.088, 1.837, 14.078], [7.524, 4.742, 14.65], [9.826, 8.951, 16.562], [7.084, 1.122, 16.225], [9.526, 5.192, 16.248], [3.405, 0.757, 14.201], [0.724, 1.033, 14.16], [9.321, 2.246, 13.723], [2.046, 4.48, 14.149], [0.499, 1.538, 16.564], [9.076, 2.223, 20.408], [5.107, 8.874, 14.739], [1.19, 7.95, 18.01], [7.507, 6.294, 12.984]]}, "structure_after_r2SCAN": {"cell_angstrom": [10.5, 10.5, 29.0], "elements": "O O Si O O O O O O Si Si O Si Si Si O O O Si O O O Si O O O Si Si O O Si O O O Si O Si O O Si O O O O O Si O Si O Si Si O O Si Si Si O O O O O Si O O O O Si Si O O O O Hf O O Hf Hf O O Hf O O O Hf O O O O O O O O O Hf O O O Hf Hf O O Hf O Hf O O Hf O Hf O Hf O O O Hf O Hf Hf O O O O O Hf Hf O Hf Hf Hf Hf O O O O O O Hf O O O O Hf O O O O Ra O O O O O Gd Ra O O Gd Gd Gd O Gd O Gd", "tags": "0111101110000010111110111110000101101110001000100110001101101110110101012112212111112221121122221122211112222121211112222211211211111122112222221111111111111111111", "positions_angstrom": [[4.499, 5.243, 7.865], [1.86, 2.668, 9.693], [5.372, 3.566, 11.69], [5.625, 1.846, 11.91], [3.887, 8.341, 11.568], [5.368, 9.921, 7.695], [0.49, 3.528, 14.104], [10.117, 0.004, 9.927], [1.44, 8.583, 10.092], [0.792, 3.009, 8.516], [7.914, 2.068, 6.241], [8.447, 5.785, 8.375], [2.76, 0.124, 5.501], [0.438, 2.083, 5.731], [9.163, 6.387, 9.717], [2.792, 8.955, 5.088], [0.184, 5.749, 9.913], [9.445, 8.001, 9.499], [2.779, 9.213, 10.762], [8.314, 6.148, 11.012], [10.17, 8.763, 12.01], [0.823, 3.657, 5.346], [5.468, 8.077, 11.225], [6.026, 1.226, 9.624], [8.406, 8.604, 18.052], [8.129, 1.197, 11.077], [1.53, 2.803, 11.288], [3.788, 9.513, 7.889], [1.086, 4.467, 7.797], [6.609, 2.054, 5.236], [2.963, 7.455, 5.918], [5.34, 6.971, 9.955], [4.731, 3.863, 5.611], [7.825, 8.804, 15.425], [4.414, 5.654, 9.485], [4.02, 1.155, 5.083], [1.515, 5.81, 10.821], [2.273, -0.228, 11.852], [6.189, 9.63, 11.129], [8.201, 5.135, 6.918], [9.337, 1.757, 5.488], [6.716, 5.608, 6.349], [10.559, 2.072, 11.528], [8.079, 3.522, 6.946], [2.84, 0.066, 7.12], [6.01, 0.874, 8.111], [4.81, 4.293, 10.358], [5.057, 2.26, 5.769], [9.622, 5.495, 6.148], [9.564, 1.459, 10.332], [6.522, 0.739, 11.059], [3.342, 8.028, 7.396], [1.396, 0.926, 5.041], [5.08, 5.308, 6.336], [2.388, 0.691, 13.181], [0.352, 7.647, 13.065], [7.493, 1.018, 7.432], [2.514, 2.166, 12.384], [4.594, 3.77, 13.12], [1.676, 6.366, 5.935], [2.868, 5.974, 9.921], [8.703, 8.004, 16.511], [9.808, 2.647, 9.236], [4.261, 6.503, 5.538], [3.578, 9.771, 9.472], [9.691, 6.755, 13.717], [0.707, 5.04, 6.285], [10.377, 8.96, 10.406], [0.707, 1.94, 7.313], [1.658, 4.369, 11.624], [5.08, 1.998, 7.382], [8.256, 6.466, 16.628], [9.873, 3.677, 22.275], [10.123, 6.625, 19.447], [6.827, 9.084, 20.102], [4.622, 1.09, 23.381], [8.122, 1.091, 23.383], [3.989, 7.639, 15.95], [6.371, 5.039, 23.756], [6.169, 2.747, 18.277], [1.448, 4.562, 18.079], [7.421, 3.963, 17.345], [4.792, 4.458, 17.825], [8.382, 0.022, 19.643], [1.118, 7.813, 21.999], [9.874, 2.235, 23.805], [4.621, 7.813, 21.996], [5.825, 2.253, 15.839], [6.86, 3.98, 12.096], [4.626, 5.091, 21.797], [6.224, 6.71, 18.381], [2.696, 2.606, 16.085], [8.116, 7.812, 21.998], [9.866, 8.925, 22.282], [8.12, 5.093, 21.797], [9.867, -0.209, 23.755], [3.386, 6.634, 19.802], [1.601, 5.799, 19.551], [6.369, 8.929, 22.286], [8.126, 2.562, 21.989], [2.871, 2.232, 23.799], [0.881, 0.681, 19.863], [5.495, -0.488, 16.135], [4.111, 0.899, 16.022], [1.689, 1.838, 18.542], [1.122, 5.093, 21.796], [6.374, 3.679, 22.274], [6.37, -0.206, 23.762], [1.118, 6.336, 23.386], [9.6, 8.969, 20.256], [4.62, 6.337, 23.385], [1.919, 5.75, 15.357], [9.866, 7.481, 23.81], [6.131, 3.642, 20.044], [2.042, 7.587, 15.874], [6.38, 6.497, 20.752], [6.447, 2.783, 13.986], [1.12, 1.09, 23.379], [2.87, 5.037, 23.752], [4.624, 2.561, 21.987], [2.87, -0.21, 23.752], [1.118, -0.158, 21.796], [10.232, -0.02, 18.29], [7.807, 7.359, 19.784], [8.116, 6.337, 23.386], [1.771, 9.389, 19.543], [2.984, 3.277, 18.1], [2.87, 8.924, 22.28], [6.421, 5.55, 16.785], [4.993, 5.457, 19.804], [1.359, 8.323, 14.134], [9.45, 1.566, 15.848], [3.02, 4.033, 20.052], [7.275, 1.073, 18.328], [4.628, -0.158, 21.798], [2.87, 7.48, 23.808], [10.734, 8.422, 18.567], [6.196, 6.113, 14.927], [8.117, -0.157, 21.799], [1.122, 2.562, 21.985], [6.367, 7.484, 23.814], [2.874, 3.676, 22.274], [9.87, 5.039, 23.754], [6.372, 2.237, 23.8], [2.662, -0.39, 16.554], [1.384, 6.787, 12.085], [4.326, 8.952, 18.566], [6.137, 7.464, 12.543], [4.409, 1.717, 18.036], [7.426, 1.104, 13.897], [8.053, 3.787, 14.345], [10.334, 8.221, 16.486], [7.549, 0.476, 16.074], [9.988, 4.558, 16.281], [3.75, 0.578, 14.044], [1.07, 0.742, 14.1], [9.611, 1.987, 13.708], [2.499, 4.053, 14.193], [0.928, 0.948, 16.469], [9.624, 1.421, 20.307], [5.602, 8.24, 14.69], [1.734, 7.233, 17.93], [7.778, 5.846, 13.071]]}, "run_times": ["melt and quench of 2 cells with the learned potential PET-MAD, 64 runs (163 atoms): 2,218 to 5,334 s each on 4 vCPUs (AMD EPYC, Intel Xeon).", "r²SCAN relaxation in VASP, 128 runs (163 atoms): 1,166 to 4,806 s each on 16 vCPUs (AMD EPYC, Intel Xeon).", "HSE06 single point in VASP, 4 runs (163 atoms): 1,309 to 2,585 s each on 16 vCPUs (AMD EPYC, Intel Xeon)."]}